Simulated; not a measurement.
{"formula": "YNi2GeSi", "space_group": "I4mm", "property": "relaxed structure and formation energy", "method": {"name": "r²SCAN", "program": "dft", "known_error": "On alloys and other crystals with few anions or none in our tests, it missed measured formation enthalpies by 0.05 eV per atom and volumes by 1.5% on average. Its competing phases and elements may have used any of our builds. Put on one zero, their energies agreed within 0.13 meV per atom in nine of ten, but about one magnetic run in fifty ended in another state."}, "notes": ["A learned potential took the relaxation's first steps, and DFT finished it. No distortion of lower symmetry was looked for, except any that an order of spins or orbitals brings, so the crystal may be unstable against one.", "The hull is built from a list of measured and predicted phases of these elements, in the same method. Most of those were relaxed by a learned potential and then loosely by DFT, which in a few left the potential's cell as it was.", "In our tests the cohesive energies of 22 transition metals missed by 0.4 eV per atom on average, and a compound carries its elements' errors in proportion.", "The states at the Fermi level are averaged over about 0.1 eV.", "Our list of phases has no other structure of this formula, so none was compared."], "structure": {"cell": {"a": 3.986, "c": 9.645}, "sites": [["Y", "2a", 0, 0, 0], ["Ni", "4b", 0, 0.5, 0.244], ["Ge", "2a", 0, 0, 0.3739], ["Si", "2a", 0, 0, 0.6307]], "relaxed_in": "r²SCAN", "before_relaxation": {"source": "a calculated one from the Open Quantum Materials Database", "space_group": "I4mm", "cell": {"a": 4.009, "c": 9.718}, "sites": [["Y", "2a", 0, 0, 0], ["Ni", "4b", 0, 0.5, 0.2439], ["Ge", "2a", 0, 0, 0.3752], ["Si", "2a", 0, 0, 0.6297]]}}, "values": {"formation_energy_eV_per_atom": -0.796, "energy_above_hull_meV_per_atom": 0, "cohesive_energy_eV_per_atom": 5.19, "band_gap_eV": 0.0, "states_at_fermi_level_per_eV_per_atom": 0.61, "unenhanced_sommerfeld_coefficient_mJ_per_K2_per_mol_of_atoms": 1.44, "density_g_per_cm3": 6.65, "volume_Å3_per_atom": 15.32, "magnetic_order": "none", "dimensions_of_bonding": 3, "is_polar": true, "nearest_neighbours_Å": {"Ni–Si": 2.27, "Ni–Ge": 2.35, "Y–Ge": 3.07}, "neighbours": {"Y": "4 Ge at 3.07 Å, 8 Ni (4 at 3.08 and 4 at 3.17 Å) and 4 Si at 3.09 Å [1 more Si at 3.56 Å]", "Ni": "2 Si at 2.27 Å, 2 Ge at 2.35 Å, 4 Ni at 2.82 Å and 4 Y (2 at 3.08 and 2 at 3.17 Å)", "Ge": "4 Ni at 2.35 Å, 1 Si at 2.48 Å and 4 Y at 3.07 Å [1 more Y at 3.61 Å]", "Si": "4 Ni at 2.27 Å, 1 Ge at 2.48 Å and 4 Y at 3.09 Å [1 more Y at 3.56 Å]"}, "shortest_distances_of_other_pairs_Å": {"Y–Y": 3.99, "Ge–Ge": 3.99, "Si–Si": 3.99}, "lowest_mixture_of_other_formulas": [{"formula": "YNi2Ge2", "space_group": "I4/mmm", "share_of_atoms": 0.5, "formation_energy_eV_per_atom": -0.717, "structure_is_from": "the Materials Project"}, {"formula": "YNi2Si2", "space_group": "I4/mmm", "share_of_atoms": 0.5, "formation_energy_eV_per_atom": -0.873, "structure_is_from": "the Materials Project"}], "energy_above_that_mixture_meV_per_atom": 0}, "notes_on_the_results": {"notes": ["The formation energy is relative to hcp Y (ferromagnetic in r²SCAN, unlike the real metal; the moments lower that metal by about 40 meV per Y atom), ferromagnetic fcc Ni, diamond Ge and diamond Si.", "The relaxed crystal is itself among the listed phases, one from OQMD.", "No lower state came from starting with parallel or opposed spins."]}, "run_times": {"relaxation_and_ground_state": ["The learned potential PET-OMat, first guess at the structure, which DFT may not use (5 atoms): 11 s on 4 vCPUs (AMD EPYC).", "r²SCAN single point, 12 runs: from 6 s (5 atoms, 400 k-points, light settings) to 33 s (10 atoms, 256 k-points, spin-polarised, light settings) on 4 vCPUs (AMD EPYC), summing to 3.0 min.", "r²SCAN relaxation, 2 runs (5 atoms): 13 s (512 k-points, 4 steps) and 20 s (1,200 k-points, 5 steps) on 4 vCPUs (AMD EPYC).", "r²SCAN single point with band energies (5 atoms, 576 k-points, bands at 284 k-points): 18 s on 4 vCPUs (AMD EPYC).", "Together these used 16 vCPU-minutes."]}}